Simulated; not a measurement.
{"formula": "Pb3Cd3(BO3)4", "space_group": "P6_3/m", "property": "large polarons", "method": {"name": "r²SCAN, by Fröhlich's model and Feynman's solution of it, from the band masses, the Born charges and the vibrations at Γ", "program": "dft", "known_error": "In our tests on six simple semiconductors and halides, the electrons' coupling lay within 20% of the value that follows from measurements in five (listed by Devreese, arXiv:cond-mat/0004497) and was half of it in CuCl (whose measured phonon we took from memory), and holes, edges of d or f bands and compounds of Pb, Bi or Po weren't tested."}, "notes": ["Spin–orbit coupling is left out. Where an edge is made of the levels of Pb, other than s levels, it can change that carrier's mass severalfold, and the other values change with the mass.", "Masses are in electron masses, at the polar phonons' energy from each band edge, and α is the Fröhlich coupling. The model leaves out short-range forces, which can trap a carrier whatever its α.", "Here k is in the reciprocal vectors of the cell that is given.", "The remaining notes are on the crystal's structure and ground state.", "The gap in r²SCAN is typically 20 to 30% too narrow, by our tests."], "values": {"electron_frohlich_coupling": 4.83, "electron_polaron_binding_meV": 198, "electron_polaron_mass_m_e": 4.6, "hole_frohlich_coupling": null, "hole_polaron_binding_meV": null, "hole_polaron_mass_m_e": null, "mean_longitudinal_polar_phonon_meV": 38}, "structure": {"cell": {"a": 10.027, "c": 7.009}, "sites": [["Pb", "6h", 0.134, 0.2864, 0.25], ["Cd", "6g", 0.5, 0, 0], ["B", "2c", "1/3", "2/3", 0.25], ["B", "6h", 0.3932, 0.1911, 0.25], ["O", "6h", 0.1876, 0.5374, 0.25], ["O", "6h", 0.4519, 0.3462, 0.25], ["O", "12i", 0.1059, 0.7524, 0.5822]], "relaxed_in": "r²SCAN", "starting_structure": "a calculated one from the Materials Project"}, "ground_state": {"method": "r²SCAN", "program": "dft", "energy_above_hull_meV_per_atom": 0, "magnetic_order": "none"}, "notes_on_the_results": {"notes": ["ε∞ is 3.90 and ε₀ is 31.3, and 1/ε∞ − 1/ε₀, as a mean over directions, is 0.214. The longitudinal polar modes that screen most lie between 17 and 153 meV. One mean stands for them only roughly.", "Electrons, at Γ: the conductivity mass is 1.2, and α uses ⟨√m⟩² = 1.2. Summed over the polar modes, α is 4.83, and with a mean phonon of 38 meV the length √(ħ/2mω) is 9.0 Å. The polaron is bound by 198 meV, and its mass is 4.6.", "Holes, at a point near k = (0.5, 0, 0.44): the conductivity mass is 2.5, and α uses ⟨√m⟩² = 3.5. Summed over the polar modes, α is 7.89, and with a mean phonon of 39 meV the length √(ħ/2mω) is 5.3 Å. The polaron is bound by 368 meV, and its mass is 180. With the band's anisotropy, the coupling adds to the polaron's mass, to first order, as α = 12.79 would in a round band. By direction and band, the masses run from about 1.3 to 23 or more, so one mass stands for them only roughly. The polaron's binding and mass are unsure, since so strongly coupled a carrier may well trap itself and hop, which a large polaron's model doesn't describe. None of these numbers for the holes counts as a value, since in some directions their band turns back short of the energy at which its mass is fitted, so that the fitted masses jump from one direction to the next, and since in r²SCAN another valley at Γ, or a flat stretch of the band, lies within 0.05 eV of their edge, and the model leaves that out.", "Each band within 0.12 eV of an edge is calculated out to 0.4 Å⁻¹ from it, and interpolated smoothly between the calculated directions. The conductivity mass is from the carriers' mean squared speed in those bands, by Boltzmann's weights. Their kT is set to two fifths of the phonons' energy, so that a parabolic band's current would be carried at that energy.", "For the coupling and the range of masses, a band is taken as a parabola in each direction, which understates α and the polaron's mass where it flattens further out. Where it doesn't reach the phonons' energy, the parabola is fitted where it comes nearest to that, and is rough. In the coupling, a split-off band counts by its Boltzmann factor at 300 K, or is left out if it's over 0.04 eV away and flat in some direction. A polaron's mass is the conductivity mass times the factor that Feynman's whole solution gives for the ellipsoid that best fits its band."]}, "run_times": {"this_property": ["r²SCAN DFPT Γ-point phonons, permittivity and Born charges with their ground state (44 atoms, 36 k-points, further k-points of its own for the field's response): 3.3 min on 16 vCPUs (Intel Xeon).", "r²SCAN single point with band energies, 5 runs (44 atoms, 36 k-points): from 8 s (bands at 3 k-points) to 74 s (bands at 197 k-points) on 16 vCPUs (Intel Xeon), summing to 2.4 min.", "Together these used 91 vCPU-minutes."]}}